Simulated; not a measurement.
{"material": "amorphous PrYO₃ on 4H-SiC", "family": "amorphous insulators on GaN and silicon carbide", "design": {"channel": "4H-SiC", "host": "Y", "guest": "Pr", "share": 0.5, "nitrogen": 0}, "what": "one periodic stack of amorphous PrYO₃ and 4H-SiC(0001), with two interfaces", "formula": "Pr18Y18C120H24O66Si120", "method": "Quenched from the melt with the learned potential PET-MAD, and partly relaxed in r²SCAN (our DFT code) with the channel's inner planes held. The barriers use this stack's line-up, HSE06 edges for the channel, and dielectric-dependent PBE0 edges for the vibrating glass. The channel is two mirrored halves, whose backs are capped with hydrogen and face each other across a gap.", "check_against_measurements": {"summary": "Barriers for holes were compared with 18 photoemission values from three groups, mostly of simple oxides on GaN. A change of insulator within one group's values was 0.63 eV off, against 1.03 eV for predicting no change, but among the metal oxides alone it was hardly better than predicting no change. Barriers for electrons failed the same check (1.6 eV off, no better than no change), and oxynitrides, the interface's own dipole and the other properties are unchecked.", "properties": {"barrier for holes": {"bar": "missed, with an error in a change of 0.63 eV, where 0.5 was allowed and predicting no change gives 1.03", "least_change_taken_as_resolved": "0.65 eV"}}, "failed": {"barrier for electrons": "an error in a change of 1.63 eV, against a bar of 0.50 and 1.60 for predicting no change"}}, "known_limit": "Against 12 measured cases on GaN and SiC, ten of this method's conduction edges were within about 0.8 eV, as often high as low. MgO's was about 3 eV too low, and that of an oxide of Al and Ti 1.5 eV too high. So a change in the barrier for electrons between insulators was no better than predicting none. Where our DFT code holds a lanthanide's 4f shell in the core, it uses pslibrary's PAW files with an added f projector. That projector was set by agreement with VASP, so a repeat in VASP isn't wholly independent.", "caveats": ["The learned potential treated Pr as La. DFT has Pr with its 4f shell in the core, so the edges leave out any 4f levels.", "By our own rule, a cell is partly crystallised if its cations' strongest Bragg peak is over half a perfect crystal's. Glassy ones have 0.15 to 0.4 of it, and some lie between.", "The hybrid's gaps of these glasses can miss those of real films by about 2 eV either way. Silica's is 9.9 eV against a measured 8.9 (Afanas'ev and Stesmans, 2000), and MgO's barriers on GaN are 2.3 eV for holes and 0.1 for electrons, against a measured 1.2 and 2.8 (Supardan and colleagues, 2019)."], "quench_ps": 13.8, "partly_crystallised": false, "strongest_bragg_peak_of_the_cations": 0.405, "barriers_ev": {"electrons": 0.614, "holes": 1.631}, "r2scan_gap_at_one_k_point_ev": 1.685, "largest_force_left_ev_angstrom": 0.041, "structure_from_learned_potential": {"lattice_angstrom": [[9.228, 5.328, 0.0], [-9.228, 5.328, 0.0], [0.0, 0.0, 47.33]], "sites_fractional": [["Si", 0.0055, 0.5027, 0.5787], ["Si", 0.1669, 0.8332, 0.5811], ["Si", 0.9987, 0.001, 0.5807], ["Si", 0.1707, 0.3346, 0.5798], ["Si", 0.3382, 0.6693, 0.5793], ["Si", 0.3388, 0.1674, 0.5787], ["Si", 0.503, 0.4992, 0.5797], ["Si", 0.6669, 0.8355, 0.5784], ["Si", 0.4994, 0.0011, 0.5815], ["Si", 0.6733, 0.3405, 0.5789], ["Si", 0.8346, 0.6691, 0.5737], ["Si", 0.8358, 0.1701, 0.5817], ["C", 0.1706, 0.6696, 0.5661], ["C", 0.3332, 0.9982, 0.5663], ["C", 0.1681, 0.1662, 0.5666], ["C", 0.3362, 0.5008, 0.5661], ["C", 0.5016, 0.8368, 0.5657], ["C", 0.5041, 0.3351, 0.5654], ["C", 0.6663, 0.6677, 0.565], ["C", 0.835, 0.0031, 0.5664], ["C", 0.6684, 0.1687, 0.5673], ["C", 0.839, 0.5033, 0.5645], ["C", 0.0034, 0.8378, 0.566], ["C", 0.0025, 0.3338, 0.5664], ["Si", 0.1677, 0.6676, 0.5262], ["Si", 0.3333, 0.9991, 0.5264], ["Si", 0.1665, 0.1664, 0.5264], ["Si", 0.3336, 0.4999, 0.5262], ["Si", 0.5, 0.8344, 0.5261], ["Si", 0.5004, 0.3334, 0.5258], ["Si", 0.6662, 0.6666, 0.5252], ["Si", 0.8338, 0.0012, 0.5264], ["Si", 0.6667, 0.1664, 0.5268], ["Si", 0.8342, 0.5003, 0.525], ["Si", 0.0011, 0.8346, 0.5258], ["Si", 0.0002, 0.333, 0.5263], ["C", 0.1667, 0.5, 0.5126], ["C", 0.3333, 0.8333, 0.5126], ["C", 0.1667, 1.0, 0.5126], ["C", 0.3333, 0.3333, 0.5126], ["C", 0.5, 0.6667, 0.5126], ["C", 0.5, 0.1667, 0.5126], ["C", 0.6667, 0.5, 0.5126], ["C", 0.8333, 0.8333, 0.5126], ["C", 0.6667, 1.0, 0.5126], ["C", 0.8333, 0.3333, 0.5126], ["C", 0.0, 0.6667, 0.5126], ["C", 0.0, 0.1667, 0.5126], ["Si", 0.1667, 0.5, 0.4726], ["Si", 0.3333, 0.8333, 0.4726], ["Si", 0.1667, 1.0, 0.4726], ["Si", 0.3333, 0.3333, 0.4726], ["Si", 0.5, 0.6667, 0.4726], ["Si", 0.5, 0.1667, 0.4726], ["Si", 0.6667, 0.5, 0.4726], ["Si", 0.8333, 0.8333, 0.4726], ["Si", 0.6667, 1.0, 0.4726], ["Si", 0.8333, 0.3333, 0.4726], ["Si", 0.0, 0.6667, 0.4726], ["Si", 0.0, 0.1667, 0.4726], ["C", 0.1667, 0.6667, 0.4593], ["C", 0.3333, 0.0, 0.4593], ["C", 0.1667, 0.1667, 0.4593], ["C", 0.3333, 0.5, 0.4593], ["C", 0.5, 0.8333, 0.4593], ["C", 0.5, 0.3333, 0.4593], ["C", 0.6667, 0.6667, 0.4593], ["C", 0.8333, 0.0, 0.4593], ["C", 0.6667, 0.1667, 0.4593], ["C", 0.8333, 0.5, 0.4593], ["C", 0.0, 0.8333, 0.4593], ["C", 0.0, 0.3333, 0.4593], ["Si", 0.1667, 0.6667, 0.4194], ["Si", 0.3333, 0.0, 0.4194], ["Si", 0.1667, 0.1667, 0.4194], ["Si", 0.3333, 0.5, 0.4194], ["Si", 0.5, 0.8333, 0.4194], ["Si", 0.5, 0.3333, 0.4194], ["Si", 0.6667, 0.6667, 0.4194], ["Si", 0.8333, 0.0, 0.4194], ["Si", 0.6667, 0.1667, 0.4194], ["Si", 0.8333, 0.5, 0.4194], ["Si", 0.0, 0.8333, 0.4194], ["Si", 0.0, 0.3333, 0.4194], ["C", 1.0, 0.5, 0.4062], ["C", 0.1667, 0.8333, 0.4062], ["C", 0.0, 0.0, 0.4062], ["C", 0.1667, 0.3333, 0.4062], ["C", 0.3333, 0.6667, 0.4062], ["C", 0.3333, 0.1667, 0.4062], ["C", 0.5, 0.5, 0.4062], ["C", 0.6667, 0.8333, 0.4062], ["C", 0.5, 1.0, 0.4062], ["C", 0.6667, 0.3333, 0.4062], ["C", 0.8333, 0.6667, 0.4062], ["C", 0.8333, 0.1667, 0.4062], ["Si", 1.0, 0.5, 0.3662], ["Si", 0.1667, 0.8333, 0.3662], ["Si", 0.0, 0.0, 0.3662], ["Si", 0.1667, 0.3333, 0.3662], ["Si", 0.3333, 0.6667, 0.3662], ["Si", 0.3333, 0.1667, 0.3662], ["Si", 0.5, 0.5, 0.3662], ["Si", 0.6667, 0.8333, 0.3662], ["Si", 0.5, 1.0, 0.3662], ["Si", 0.6667, 0.3333, 0.3662], ["Si", 0.8333, 0.6667, 0.3662], ["Si", 0.8333, 0.1667, 0.3662], ["C", 0.1667, 0.6667, 0.3529], ["C", 0.3333, 0.0, 0.3529], ["C", 0.1667, 0.1667, 0.3529], ["C", 0.3333, 0.5, 0.3529], ["C", 0.5, 0.8333, 0.3529], ["C", 0.5, 0.3333, 0.3529], ["C", 0.6667, 0.6667, 0.3529], ["C", 0.8333, 0.0, 0.3529], ["C", 0.6667, 0.1667, 0.3529], ["C", 0.8333, 0.5, 0.3529], ["C", 0.0, 0.8333, 0.3529], ["C", 0.0, 0.3333, 0.3529], ["H", 0.1667, 0.6667, 0.3303], ["H", 0.3333, 0.0, 0.3303], ["H", 0.1667, 0.1667, 0.3303], ["H", 0.3333, 0.5, 0.3303], ["H", 0.5, 0.8333, 0.3303], ["H", 0.5, 0.3333, 0.3303], ["H", 0.6667, 0.6667, 0.3303], ["H", 0.8333, 0.0, 0.3303], ["H", 0.6667, 0.1667, 0.3303], ["H", 0.8333, 0.5, 0.3303], ["H", 0.0, 0.8333, 0.3303], ["H", 0.0, 0.3333, 0.3303], ["Si", 0.9957, 0.499, 0.9981], ["Si", 0.165, 0.8378, 0.9977], ["Si", 0.9993, 0.0104, 0.0014], ["Si", 0.17, 0.3372, 0.9997], ["Si", 0.3347, 0.6692, 0.9974], ["Si", 0.3331, 0.1705, 0.9999], ["Si", 0.5085, 0.5039, 0.0], ["Si", 0.6704, 0.8361, 0.0002], ["Si", 0.4975, 0.0009, 0.998], ["Si", 0.6649, 0.3342, 0.0034], ["Si", 0.834, 0.6722, 0.0014], ["Si", 0.83, 0.167, 0.9989], ["C", 0.1653, 0.6684, 0.0111], ["C", 0.3321, 0.0014, 0.0123], ["C", 0.169, 0.1721, 0.0141], ["C", 0.338, 0.5044, 0.0121], ["C", 0.4999, 0.8354, 0.0122], ["C", 0.4992, 0.3348, 0.0143], ["C", 0.6683, 0.6697, 0.0145], ["C", 0.8314, 0.0041, 0.0144], ["C", 0.6641, 0.1661, 0.013], ["C", 0.8337, 0.5029, 0.0136], ["C", 0.0017, 0.8397, 0.013], ["C", 0.9995, 0.3347, 0.0123], ["Si", 0.1666, 0.6671, 0.052], ["Si", 0.3328, 0.9996, 0.0525], ["Si", 0.1672, 0.1678, 0.0534], ["Si", 0.3343, 0.5012, 0.0525], ["Si", 0.4995, 0.8335, 0.0524], ["Si", 0.4997, 0.3334, 0.0538], ["Si", 0.6667, 0.6673, 0.0536], ["Si", 0.8328, 0.0009, 0.0535], ["Si", 0.6659, 0.1659, 0.0531], ["Si", 0.8335, 0.5002, 0.0535], ["Si", 0.0008, 0.8347, 0.053], ["Si", 0.0001, 0.3336, 0.0525], ["C", 0.1667, 0.5, 0.0664], ["C", 0.3333, 0.8333, 0.0664], ["C", 0.1667, 1.0, 0.0664], ["C", 0.3333, 0.3333, 0.0664], ["C", 0.5, 0.6667, 0.0664], ["C", 0.5, 0.1667, 0.0664], ["C", 0.6667, 0.5, 0.0664], ["C", 0.8333, 0.8333, 0.0664], ["C", 0.6667, 1.0, 0.0664], ["C", 0.8333, 0.3333, 0.0664], ["C", 0.0, 0.6667, 0.0664], ["C", 0.0, 0.1667, 0.0664], ["Si", 0.1667, 0.5, 0.1064], ["Si", 0.3333, 0.8333, 0.1064], ["Si", 0.1667, 1.0, 0.1064], ["Si", 0.3333, 0.3333, 0.1064], ["Si", 0.5, 0.6667, 0.1064], ["Si", 0.5, 0.1667, 0.1064], ["Si", 0.6667, 0.5, 0.1064], ["Si", 0.8333, 0.8333, 0.1064], ["Si", 0.6667, 1.0, 0.1064], ["Si", 0.8333, 0.3333, 0.1064], ["Si", 0.0, 0.6667, 0.1064], ["Si", 0.0, 0.1667, 0.1064], ["C", 0.1667, 0.6667, 0.1197], ["C", 0.3333, 0.0, 0.1197], ["C", 0.1667, 0.1667, 0.1197], ["C", 0.3333, 0.5, 0.1197], ["C", 0.5, 0.8333, 0.1197], ["C", 0.5, 0.3333, 0.1197], ["C", 0.6667, 0.6667, 0.1197], ["C", 0.8333, 0.0, 0.1197], ["C", 0.6667, 0.1667, 0.1197], ["C", 0.8333, 0.5, 0.1197], ["C", 0.0, 0.8333, 0.1197], ["C", 0.0, 0.3333, 0.1197], ["Si", 0.1667, 0.6667, 0.1596], ["Si", 0.3333, 0.0, 0.1596], ["Si", 0.1667, 0.1667, 0.1596], ["Si", 0.3333, 0.5, 0.1596], ["Si", 0.5, 0.8333, 0.1596], ["Si", 0.5, 0.3333, 0.1596], ["Si", 0.6667, 0.6667, 0.1596], ["Si", 0.8333, 0.0, 0.1596], ["Si", 0.6667, 0.1667, 0.1596], ["Si", 0.8333, 0.5, 0.1596], ["Si", 0.0, 0.8333, 0.1596], ["Si", 0.0, 0.3333, 0.1596], ["C", 1.0, 0.5, 0.1728], ["C", 0.1667, 0.8333, 0.1728], ["C", 0.0, 0.0, 0.1728], ["C", 0.1667, 0.3333, 0.1728], ["C", 0.3333, 0.6667, 0.1728], ["C", 0.3333, 0.1667, 0.1728], ["C", 0.5, 0.5, 0.1728], ["C", 0.6667, 0.8333, 0.1728], ["C", 0.5, 1.0, 0.1728], ["C", 0.6667, 0.3333, 0.1728], ["C", 0.8333, 0.6667, 0.1728], ["C", 0.8333, 0.1667, 0.1728], ["Si", 1.0, 0.5, 0.2128], ["Si", 0.1667, 0.8333, 0.2128], ["Si", 0.0, 0.0, 0.2128], ["Si", 0.1667, 0.3333, 0.2128], ["Si", 0.3333, 0.6667, 0.2128], ["Si", 0.3333, 0.1667, 0.2128], ["Si", 0.5, 0.5, 0.2128], ["Si", 0.6667, 0.8333, 0.2128], ["Si", 0.5, 1.0, 0.2128], ["Si", 0.6667, 0.3333, 0.2128], ["Si", 0.8333, 0.6667, 0.2128], ["Si", 0.8333, 0.1667, 0.2128], ["C", 0.1667, 0.6667, 0.2261], ["C", 0.3333, 0.0, 0.2261], ["C", 0.1667, 0.1667, 0.2261], ["C", 0.3333, 0.5, 0.2261], ["C", 0.5, 0.8333, 0.2261], ["C", 0.5, 0.3333, 0.2261], ["C", 0.6667, 0.6667, 0.2261], ["C", 0.8333, 0.0, 0.2261], ["C", 0.6667, 0.1667, 0.2261], ["C", 0.8333, 0.5, 0.2261], ["C", 0.0, 0.8333, 0.2261], ["C", 0.0, 0.3333, 0.2261], ["H", 0.1667, 0.6667, 0.2487], ["H", 0.3333, 0.0, 0.2487], ["H", 0.1667, 0.1667, 0.2487], ["H", 0.3333, 0.5, 0.2487], ["H", 0.5, 0.8333, 0.2487], ["H", 0.5, 0.3333, 0.2487], ["H", 0.6667, 0.6667, 0.2487], ["H", 0.8333, 0.0, 0.2487], ["H", 0.6667, 0.1667, 0.2487], ["H", 0.8333, 0.5, 0.2487], ["H", 0.0, 0.8333, 0.2487], ["H", 0.0, 0.3333, 0.2487], ["Pr", 0.2392, 0.5604, 0.715], ["O", 0.2908, 0.6689, 0.8489], ["O", 0.4071, 0.0118, 0.7467], ["Y", 0.8271, 0.9383, 0.7664], ["O", 0.4245, 0.2683, 0.7754], ["O", 0.9898, 0.5312, 0.6697], ["Y", 0.9652, 0.8654, 0.9393], ["Y", 0.5091, 0.6528, 0.6431], ["O", 0.0197, 0.8786, 0.7736], ["Pr", 0.8625, 0.6069, 0.6378], ["O", 0.9593, 0.8847, 0.8536], ["O", 0.3217, 0.3359, 0.8801], ["O", 0.534, 0.4983, 0.966], ["O", 0.738, 0.5079, 0.8541], ["O", 0.9227, 0.6873, 0.7226], ["O", 0.0424, 0.3911, 0.8165], ["O", 0.7594, 0.7579, 0.6593], ["O", 0.6222, 0.4727, 0.728], ["O", 0.9983, 0.6541, 0.8108], ["O", 0.6115, 0.1826, 0.6974], ["Pr", 0.9928, 0.2147, 0.933], ["O", 0.6625, 0.8288, 0.6124], ["O", 0.696, 0.3715, 0.6126], ["O", 0.3342, 0.6702, 0.9627], ["O", 0.0131, 0.176, 0.6671], ["Pr", 0.552, 0.9502, 0.7158], ["Y", 0.0604, 0.3987, 0.6462], ["Y", 0.2271, 0.2616, 0.7888], ["O", 0.9456, 0.6558, 0.9151], ["Pr", 0.805, 0.9918, 0.8638], ["O", 0.2802, 0.3616, 0.7304], ["Y", 0.1546, 0.0966, 0.8738], ["O", 0.4931, 0.0002, 0.9634], ["O", 0.5676, 0.875, 0.6667], ["Pr", 0.9214, 0.302, 0.7678], ["O", 0.493, 0.692, 0.7288], ["Pr", 0.529, 0.3148, 0.8727], ["O", 0.994, 0.0306, 0.9677], ["Pr", 0.4055, 0.914, 0.8611], ["O", 0.1503, 0.073, 0.92], ["O", 0.1656, 0.0433, 0.7166], ["Pr", 0.1839, 0.4347, 0.8633], ["O", 0.3489, 0.6736, 0.6137], ["Pr", 0.366, 0.3752, 0.9322], ["O", 0.3292, 0.4983, 0.7901], ["Pr", 0.2257, 0.6474, 0.7997], ["Y", 0.166, 0.855, 0.7327], ["O", 0.835, 0.6739, 0.9672], ["O", 0.8186, 0.1646, 0.9648], ["O", 0.2836, 0.557, 0.6658], ["O", 0.3386, 0.0658, 0.8801], ["Pr", 0.8146, 0.4267, 0.7056], ["Y", 0.878, 0.6333, 0.7691], ["Y", 0.5087, 0.1194, 0.7885], ["Y", 0.186, 0.1629, 0.6408], ["O", 0.5334, 0.2675, 0.9215], ["O", 0.3213, 0.9204, 0.811], ["Pr", 0.5492, 0.2221, 0.6479], ["Y", 0.4959, 0.5276, 0.7585], ["O", 0.9771, 0.4928, 0.9638], ["O", 0.159, 0.8446, 0.9625], ["O", 0.1828, 0.1334, 0.8265], ["O", 0.3503, 0.1714, 0.6128], ["O", 0.7132, 0.7011, 0.7714], ["O", 0.9936, 0.1863, 0.8794], ["O", 0.6821, 0.8346, 0.9665], ["Y", 0.1466, 0.6418, 0.9331], ["O", 0.841, 0.1711, 0.6164], ["O", 0.1776, 0.3392, 0.9652], ["O", 0.3561, 0.2099, 0.6706], ["O", 0.0223, 0.1547, 0.7649], ["O", 0.8244, 0.881, 0.9047], ["O", 0.0042, 0.5053, 0.6129], ["Y", 0.3477, 0.042, 0.9315], ["O", 0.9924, 0.9963, 0.6155], ["Y", 0.7267, 0.4789, 0.9408], ["O", 0.7103, 0.0691, 0.7749], ["Pr", 0.4137, 0.226, 0.7198], ["O", 0.5993, 0.186, 0.835], ["O", 0.4891, 0.0001, 0.6159], ["Y", 0.7993, 0.983, 0.6451], ["O", 0.2967, 0.8102, 0.7004], ["O", 0.1463, 0.4579, 0.9108], ["O", 0.153, 0.823, 0.6155], ["Pr", 0.55, 0.8541, 0.9322], ["Pr", 0.8316, 0.4063, 0.8273], ["O", 0.3308, 0.8354, 0.9125], ["Y", 0.0527, 0.1645, 0.7151], ["O", 0.9856, 0.3402, 0.7209], ["Pr", 0.3115, 0.8066, 0.6495], ["O", 0.629, 0.5403, 0.9071], ["O", 0.5158, 0.5057, 0.6136], ["O", 0.7684, 0.3917, 0.78], ["O", 0.1747, 0.3317, 0.6145], ["O", 0.6974, 0.4616, 0.6688], ["Pr", 0.7279, 0.7099, 0.7066], ["O", 0.6149, 0.9643, 0.8861], ["Y", 0.8251, 0.6866, 0.882], ["Y", 0.1001, 0.8963, 0.8152], ["O", 0.8168, 0.96, 0.7217], ["O", 0.3396, 0.1836, 0.966], ["O", 0.1177, 0.6309, 0.7549]]}, "structure_after_r2scan": {"lattice_angstrom": [[9.228, 5.328, 0.0], [-9.228, 5.328, 0.0], [0.0, 0.0, 47.33]], "sites_fractional": [["Si", 0.0057, 0.5012, 0.579], ["Si", 0.1666, 0.8308, 0.5814], ["Si", 0.9958, 0.9984, 0.5804], ["Si", 0.1691, 0.3319, 0.5799], ["Si", 0.3372, 0.6667, 0.5792], ["Si", 0.3367, 0.1656, 0.5787], ["Si", 0.5012, 0.4957, 0.5793], ["Si", 0.6649, 0.834, 0.5784], ["Si", 0.4971, 0.9986, 0.5818], ["Si", 0.6687, 0.3355, 0.5791], ["Si", 0.8333, 0.6678, 0.5697], ["Si", 0.834, 0.1676, 0.5819], ["C", 0.1697, 0.6678, 0.5662], ["C", 0.3316, 0.9966, 0.5665], ["C", 0.1662, 0.1638, 0.5666], ["C", 0.3351, 0.4985, 0.5661], ["C", 0.5002, 0.835, 0.5658], ["C", 0.5021, 0.3325, 0.5652], ["C", 0.6653, 0.6661, 0.5649], ["C", 0.8328, 0.001, 0.5664], ["C", 0.6669, 0.1664, 0.5676], ["C", 0.8368, 0.5013, 0.5652], ["C", 0.0018, 0.8348, 0.5663], ["C", 0.001, 0.3322, 0.5666], ["Si", 0.1682, 0.6673, 0.5263], ["Si", 0.3333, 0.9987, 0.5266], ["Si", 0.1661, 0.1662, 0.5265], ["Si", 0.3331, 0.4991, 0.5263], ["Si", 0.4998, 0.8346, 0.5262], ["Si", 0.4997, 0.3325, 0.5259], ["Si", 0.6653, 0.6664, 0.5247], ["Si", 0.8333, 0.0013, 0.5264], ["Si", 0.6659, 0.1656, 0.527], ["Si", 0.8339, 0.4994, 0.5248], ["Si", 0.0016, 0.8348, 0.5252], ["Si", 0.0004, 0.3327, 0.5265], ["C", 0.1667, 0.5, 0.5126], ["C", 0.3333, 0.8333, 0.5126], ["C", 0.1667, 1.0, 0.5126], ["C", 0.3333, 0.3333, 0.5126], ["C", 0.5, 0.6667, 0.5126], ["C", 0.5, 0.1667, 0.5126], ["C", 0.6667, 0.5, 0.5126], ["C", 0.8333, 0.8333, 0.5126], ["C", 0.6667, 1.0, 0.5126], ["C", 0.8333, 0.3333, 0.5126], ["C", 0.0, 0.6667, 0.5126], ["C", 0.0, 0.1667, 0.5126], ["Si", 0.1667, 0.5, 0.4726], ["Si", 0.3333, 0.8333, 0.4726], ["Si", 0.1667, 1.0, 0.4726], ["Si", 0.3333, 0.3333, 0.4726], ["Si", 0.5, 0.6667, 0.4726], ["Si", 0.5, 0.1667, 0.4726], ["Si", 0.6667, 0.5, 0.4726], ["Si", 0.8333, 0.8333, 0.4726], ["Si", 0.6667, 1.0, 0.4726], ["Si", 0.8333, 0.3333, 0.4726], ["Si", 0.0, 0.6667, 0.4726], ["Si", 0.0, 0.1667, 0.4726], ["C", 0.1667, 0.6667, 0.4593], ["C", 0.3333, 0.0, 0.4593], ["C", 0.1667, 0.1667, 0.4593], ["C", 0.3333, 0.5, 0.4593], ["C", 0.5, 0.8333, 0.4593], ["C", 0.5, 0.3333, 0.4593], ["C", 0.6667, 0.6667, 0.4593], ["C", 0.8333, 0.0, 0.4593], ["C", 0.6667, 0.1667, 0.4593], ["C", 0.8333, 0.5, 0.4593], ["C", 0.0, 0.8333, 0.4593], ["C", 0.0, 0.3333, 0.4593], ["Si", 0.1667, 0.6667, 0.4194], ["Si", 0.3333, 0.0, 0.4194], ["Si", 0.1667, 0.1667, 0.4194], ["Si", 0.3333, 0.5, 0.4194], ["Si", 0.5, 0.8333, 0.4194], ["Si", 0.5, 0.3333, 0.4194], ["Si", 0.6667, 0.6667, 0.4194], ["Si", 0.8333, 0.0, 0.4194], ["Si", 0.6667, 0.1667, 0.4194], ["Si", 0.8333, 0.5, 0.4194], ["Si", 0.0, 0.8333, 0.4194], ["Si", 0.0, 0.3333, 0.4194], ["C", 1.0, 0.5, 0.4062], ["C", 0.1667, 0.8333, 0.4062], ["C", 0.0, 0.0, 0.4062], ["C", 0.1667, 0.3333, 0.4062], ["C", 0.3333, 0.6667, 0.4062], ["C", 0.3333, 0.1667, 0.4062], ["C", 0.5, 0.5, 0.4062], ["C", 0.6667, 0.8333, 0.4062], ["C", 0.5, 1.0, 0.4062], ["C", 0.6667, 0.3333, 0.4062], ["C", 0.8333, 0.6667, 0.4062], ["C", 0.8333, 0.1667, 0.4062], ["Si", 1.0, 0.5, 0.3662], ["Si", 0.1667, 0.8333, 0.3662], ["Si", 0.0, 0.0, 0.3662], ["Si", 0.1667, 0.3333, 0.3662], ["Si", 0.3333, 0.6667, 0.3662], ["Si", 0.3333, 0.1667, 0.3662], ["Si", 0.5, 0.5, 0.3662], ["Si", 0.6667, 0.8333, 0.3662], ["Si", 0.5, 1.0, 0.3662], ["Si", 0.6667, 0.3333, 0.3662], ["Si", 0.8333, 0.6667, 0.3662], ["Si", 0.8333, 0.1667, 0.3662], ["C", 0.1667, 0.6667, 0.3529], ["C", 0.3333, 0.0, 0.3529], ["C", 0.1667, 0.1667, 0.3529], ["C", 0.3333, 0.5, 0.3529], ["C", 0.5, 0.8333, 0.3529], ["C", 0.5, 0.3333, 0.3529], ["C", 0.6667, 0.6667, 0.3529], ["C", 0.8333, 0.0, 0.3529], ["C", 0.6667, 0.1667, 0.3529], ["C", 0.8333, 0.5, 0.3529], ["C", 0.0, 0.8333, 0.3529], ["C", 0.0, 0.3333, 0.3529], ["H", 0.1667, 0.6667, 0.3303], ["H", 0.3333, 0.0, 0.3303], ["H", 0.1667, 0.1667, 0.3303], ["H", 0.3333, 0.5, 0.3303], ["H", 0.5, 0.8333, 0.3303], ["H", 0.5, 0.3333, 0.3303], ["H", 0.6667, 0.6667, 0.3303], ["H", 0.8333, 0.0, 0.3303], ["H", 0.6667, 0.1667, 0.3303], ["H", 0.8333, 0.5, 0.3303], ["H", 0.0, 0.8333, 0.3303], ["H", 0.0, 0.3333, 0.3303], ["Si", 0.9954, 0.4957, 0.9982], ["Si", 0.164, 0.8342, 0.9977], ["Si", 0.9976, 0.0059, 0.0012], ["Si", 0.1684, 0.3331, 0.9992], ["Si", 0.3333, 0.6658, 0.9975], ["Si", 0.3308, 0.1657, 0.9997], ["Si", 0.5067, 0.5013, 0.9995], ["Si", 0.669, 0.8333, 0.9998], ["Si", 0.4954, 0.9971, 0.9979], ["Si", 0.6639, 0.3309, 0.0086], ["Si", 0.8317, 0.6702, 0.0011], ["Si", 0.8314, 0.165, 0.9984], ["C", 0.1642, 0.6656, 0.0111], ["C", 0.3312, 0.9985, 0.0122], ["C", 0.1676, 0.1685, 0.0138], ["C", 0.3365, 0.5009, 0.0117], ["C", 0.4989, 0.833, 0.012], ["C", 0.4976, 0.3319, 0.0142], ["C", 0.6663, 0.6668, 0.0142], ["C", 0.8304, 0.0015, 0.0141], ["C", 0.6638, 0.1634, 0.0126], ["C", 0.832, 0.5002, 0.0134], ["C", 0.0002, 0.8361, 0.0129], ["C", 0.9993, 0.3325, 0.0122], ["Si", 0.1668, 0.6665, 0.0519], ["Si", 0.3321, 0.9986, 0.0524], ["Si", 0.1666, 0.1668, 0.0532], ["Si", 0.3342, 0.5008, 0.0523], ["Si", 0.4991, 0.8328, 0.0522], ["Si", 0.4987, 0.333, 0.0542], ["Si", 0.6662, 0.6671, 0.0533], ["Si", 0.8329, 0.0005, 0.0532], ["Si", 0.666, 0.1647, 0.0537], ["Si", 0.8337, 0.5006, 0.054], ["Si", 0.0004, 0.8344, 0.0529], ["Si", 0.0005, 0.3329, 0.0524], ["C", 0.1667, 0.5, 0.0664], ["C", 0.3333, 0.8333, 0.0664], ["C", 0.1667, 1.0, 0.0664], ["C", 0.3333, 0.3333, 0.0664], ["C", 0.5, 0.6667, 0.0664], ["C", 0.5, 0.1667, 0.0664], ["C", 0.6667, 0.5, 0.0664], ["C", 0.8333, 0.8333, 0.0664], ["C", 0.6667, 1.0, 0.0664], ["C", 0.8333, 0.3333, 0.0664], ["C", 0.0, 0.6667, 0.0664], ["C", 0.0, 0.1667, 0.0664], ["Si", 0.1667, 0.5, 0.1064], ["Si", 0.3333, 0.8333, 0.1064], ["Si", 0.1667, 1.0, 0.1064], ["Si", 0.3333, 0.3333, 0.1064], ["Si", 0.5, 0.6667, 0.1064], ["Si", 0.5, 0.1667, 0.1064], ["Si", 0.6667, 0.5, 0.1064], ["Si", 0.8333, 0.8333, 0.1064], ["Si", 0.6667, 1.0, 0.1064], ["Si", 0.8333, 0.3333, 0.1064], ["Si", 0.0, 0.6667, 0.1064], ["Si", 0.0, 0.1667, 0.1064], ["C", 0.1667, 0.6667, 0.1197], ["C", 0.3333, 0.0, 0.1197], ["C", 0.1667, 0.1667, 0.1197], ["C", 0.3333, 0.5, 0.1197], ["C", 0.5, 0.8333, 0.1197], ["C", 0.5, 0.3333, 0.1197], ["C", 0.6667, 0.6667, 0.1197], ["C", 0.8333, 0.0, 0.1197], ["C", 0.6667, 0.1667, 0.1197], ["C", 0.8333, 0.5, 0.1197], ["C", 0.0, 0.8333, 0.1197], ["C", 0.0, 0.3333, 0.1197], ["Si", 0.1667, 0.6667, 0.1596], ["Si", 0.3333, 0.0, 0.1596], ["Si", 0.1667, 0.1667, 0.1596], ["Si", 0.3333, 0.5, 0.1596], ["Si", 0.5, 0.8333, 0.1596], ["Si", 0.5, 0.3333, 0.1596], ["Si", 0.6667, 0.6667, 0.1596], ["Si", 0.8333, 0.0, 0.1596], ["Si", 0.6667, 0.1667, 0.1596], ["Si", 0.8333, 0.5, 0.1596], ["Si", 0.0, 0.8333, 0.1596], ["Si", 0.0, 0.3333, 0.1596], ["C", 1.0, 0.5, 0.1728], ["C", 0.1667, 0.8333, 0.1728], ["C", 0.0, 0.0, 0.1728], ["C", 0.1667, 0.3333, 0.1728], ["C", 0.3333, 0.6667, 0.1728], ["C", 0.3333, 0.1667, 0.1728], ["C", 0.5, 0.5, 0.1728], ["C", 0.6667, 0.8333, 0.1728], ["C", 0.5, 1.0, 0.1728], ["C", 0.6667, 0.3333, 0.1728], ["C", 0.8333, 0.6667, 0.1728], ["C", 0.8333, 0.1667, 0.1728], ["Si", 1.0, 0.5, 0.2128], ["Si", 0.1667, 0.8333, 0.2128], ["Si", 0.0, 0.0, 0.2128], ["Si", 0.1667, 0.3333, 0.2128], ["Si", 0.3333, 0.6667, 0.2128], ["Si", 0.3333, 0.1667, 0.2128], ["Si", 0.5, 0.5, 0.2128], ["Si", 0.6667, 0.8333, 0.2128], ["Si", 0.5, 1.0, 0.2128], ["Si", 0.6667, 0.3333, 0.2128], ["Si", 0.8333, 0.6667, 0.2128], ["Si", 0.8333, 0.1667, 0.2128], ["C", 0.1667, 0.6667, 0.2261], ["C", 0.3333, 0.0, 0.2261], ["C", 0.1667, 0.1667, 0.2261], ["C", 0.3333, 0.5, 0.2261], ["C", 0.5, 0.8333, 0.2261], ["C", 0.5, 0.3333, 0.2261], ["C", 0.6667, 0.6667, 0.2261], ["C", 0.8333, 0.0, 0.2261], ["C", 0.6667, 0.1667, 0.2261], ["C", 0.8333, 0.5, 0.2261], ["C", 0.0, 0.8333, 0.2261], ["C", 0.0, 0.3333, 0.2261], ["H", 0.1667, 0.6667, 0.2487], ["H", 0.3333, 0.0, 0.2487], ["H", 0.1667, 0.1667, 0.2487], ["H", 0.3333, 0.5, 0.2487], ["H", 0.5, 0.8333, 0.2487], ["H", 0.5, 0.3333, 0.2487], ["H", 0.6667, 0.6667, 0.2487], ["H", 0.8333, 0.0, 0.2487], ["H", 0.6667, 0.1667, 0.2487], ["H", 0.8333, 0.5, 0.2487], ["H", 0.0, 0.8333, 0.2487], ["H", 0.0, 0.3333, 0.2487], ["Pr", 0.2221, 0.5356, 0.7139], ["O", 0.2751, 0.6507, 0.8493], ["O", 0.3946, 0.987, 0.7458], ["Y", 0.8092, 0.9142, 0.7659], ["O", 0.4071, 0.2375, 0.7742], ["O", 0.9634, 0.5037, 0.6693], ["Y", 0.9684, 0.8548, 0.9394], ["Y", 0.5014, 0.642, 0.6428], ["O", 0.0025, 0.8502, 0.7736], ["Pr", 0.8445, 0.5817, 0.6385], ["O", 0.9435, 0.8611, 0.8515], ["O", 0.317, 0.3198, 0.8781], ["O", 0.5306, 0.488, 0.9656], ["O", 0.7441, 0.4756, 0.8587], ["O", 0.9054, 0.6576, 0.7232], ["O", 0.0282, 0.3687, 0.8175], ["O", 0.7522, 0.7437, 0.6587], ["O", 0.605, 0.443, 0.7283], ["O", 0.9798, 0.6256, 0.8104], ["O", 0.595, 0.159, 0.696], ["Pr", 0.9904, 0.192, 0.9328], ["O", 0.6578, 0.8214, 0.6123], ["O", 0.6895, 0.3629, 0.6129], ["O", 0.3322, 0.6662, 0.9627], ["O", 0.0029, 0.158, 0.667], ["Pr", 0.537, 0.9234, 0.7145], ["Y", 0.0424, 0.3785, 0.6452], ["Y", 0.2135, 0.2327, 0.7882], ["O", 0.9384, 0.6463, 0.915], ["Pr", 0.8027, 0.9761, 0.8638], ["O", 0.2636, 0.3342, 0.7293], ["Y", 0.1449, 0.0799, 0.8733], ["O", 0.4921, 0.9967, 0.9632], ["O", 0.5543, 0.8594, 0.6658], ["Pr", 0.9144, 0.2819, 0.7672], ["O", 0.4792, 0.6625, 0.7258], ["Pr", 0.5191, 0.2916, 0.8725], ["O", 0.9915, 0.0197, 0.9674], ["Pr", 0.3975, 0.8943, 0.8612], ["O", 0.1561, 0.0836, 0.9205], ["O", 0.1472, 0.0139, 0.7177], ["Pr", 0.175, 0.417, 0.864], ["O", 0.3472, 0.6678, 0.6135], ["Pr", 0.356, 0.3615, 0.9313], ["O", 0.3103, 0.4688, 0.7891], ["Pr", 0.2055, 0.618, 0.8006], ["Y", 0.1512, 0.8264, 0.7329], ["O", 0.8324, 0.6677, 0.9669], ["O", 0.819, 0.1621, 0.9644], ["O", 0.2655, 0.5413, 0.6646], ["O", 0.3253, 0.0454, 0.8803], ["Pr", 0.7945, 0.4003, 0.7057], ["Y", 0.8559, 0.6067, 0.7691], ["Y", 0.4954, 0.091, 0.7875], ["Y", 0.1765, 0.1492, 0.6404], ["O", 0.5308, 0.2597, 0.9209], ["O", 0.3086, 0.8892, 0.8103], ["Pr", 0.5352, 0.2061, 0.6477], ["Y", 0.4757, 0.5002, 0.7566], ["O", 0.9732, 0.4902, 0.9641], ["O", 0.1588, 0.8396, 0.9625], ["O", 0.1733, 0.1071, 0.8261], ["O", 0.3476, 0.1714, 0.6128], ["O", 0.6932, 0.6762, 0.7706], ["O", 0.9869, 0.1781, 0.8794], ["O", 0.6786, 0.8285, 0.966], ["Y", 0.1421, 0.6274, 0.9331], ["O", 0.8405, 0.1668, 0.6166], ["O", 0.1744, 0.3318, 0.9648], ["O", 0.3353, 0.1754, 0.6709], ["O", 0.0069, 0.1275, 0.7647], ["O", 0.8457, 0.8827, 0.9042], ["O", 0.0012, 0.5032, 0.6131], ["Y", 0.3443, 0.0344, 0.9316], ["O", 0.9855, 0.9881, 0.615], ["Y", 0.7159, 0.4781, 0.9392], ["O", 0.6967, 0.0473, 0.7739], ["Pr", 0.3979, 0.1944, 0.7197], ["O", 0.582, 0.1592, 0.8352], ["O", 0.4859, 0.9965, 0.6163], ["Y", 0.7917, 0.9697, 0.6452], ["O", 0.2812, 0.7853, 0.7001], ["O", 0.1526, 0.4436, 0.9121], ["O", 0.1502, 0.8202, 0.6158], ["Pr", 0.5379, 0.8447, 0.9331], ["Pr", 0.8157, 0.3764, 0.826], ["O", 0.3202, 0.8237, 0.9127], ["Y", 0.0395, 0.1394, 0.7149], ["O", 0.9693, 0.3164, 0.7203], ["Pr", 0.3005, 0.7891, 0.6492], ["O", 0.6207, 0.5392, 0.9066], ["O", 0.5193, 0.5039, 0.6131], ["O", 0.7527, 0.3639, 0.7791], ["O", 0.1702, 0.3249, 0.6145], ["O", 0.6745, 0.4454, 0.6698], ["Pr", 0.7128, 0.6826, 0.7059], ["O", 0.5992, 0.9254, 0.8854], ["Y", 0.819, 0.6715, 0.881], ["Y", 0.0877, 0.8694, 0.8147], ["O", 0.7967, 0.9317, 0.7211], ["O", 0.3412, 0.1785, 0.9659], ["O", 0.108, 0.6011, 0.7544]]}, "definitions": "The barrier for holes is the channel's valence edge less the insulator's, and that for electrons is the insulator's conduction edge less the channel's. By our own rule, the glass's valence edge passes over one filled level for every 20 anions, which in oxides usually puts it 0.2 to 0.7 eV under the highest, and with nitrogen can put it further. Its conduction edge passes over up to as many empty levels that are spread over fewer than ten atoms.", "run_times": ["r²SCAN and HSE06 on the channel's crystal in our DFT code (8 atoms): 8 s on 16 vCPUs (Intel Xeon).", "melt, quench and vibrations of the glass with PET-MAD, 6 runs (95 atoms): 1,879 to 1,915 s each on 4 vCPUs (AMD EPYC).", "r²SCAN relaxation of the glass in our DFT code, 6 runs (95 atoms): 164 to 748 s each on 16 vCPUs (AMD EPYC, Intel Xeon).", "levels of the glass in our DFT code, once with HSE06 and twice with dielectric-dependent PBE0, 6 runs (95 atoms): 259 to 414 s each on 16 vCPUs (AMD EPYC).", "melt and quench of the insulator on the channel with PET-MAD, 10 runs (270 atoms): 901 to 5,745 s each on 16 vCPUs (AMD EPYC, Intel Xeon).", "r²SCAN relaxation of the stack in our DFT code, 10 runs (366 atoms): 202 to 767 s each on 16 vCPUs (AMD EPYC, Intel Xeon)."]}